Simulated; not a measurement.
{"formula": "Ga2SbP", "space_group": "P-4m2", "property": "relaxed structure and formation energy", "method": {"name": "r²SCAN+rVV10", "program": "dft", "known_error": "On compounds with a large volume per atom in our tests, it missed measured formation enthalpies by 0.06 eV per atom and volumes by 1.7% on average. Its competing phases and elements may have used one too. Put on one zero, their energies agreed within 0.13 meV per atom in nine of ten, but about one magnetic run in fifty ended in another state."}, "notes": ["A learned potential took the relaxation's first steps, and DFT finished it. No distortion of lower symmetry was looked for, except any that an order of spins or orbitals brings, so the crystal may be unstable against one.", "The values with spin–orbit coupling rest on a further run, with no atom moved. All the others leave it out.", "The hull is built from a list of measured and predicted phases of these elements, in the same method. Most of those were relaxed by a learned potential and then loosely by DFT, which in a few left the potential's cell as it was.", "Our list of phases has no other structure of this formula, so none was compared.", "With spin–orbit coupling a gap in r²SCAN+rVV10 is usually too narrow, so it needn't be nearer the real one than the gap without."], "caution": "Some of these results are doubtful; see the notes after them.", "values": {"formation_energy_eV_per_atom": -0.284, "energy_above_hull_meV_per_atom": 77, "cohesive_energy_eV_per_atom": 3.39, "band_gap_eV": 0.5, "gap_is_direct": true, "least_direct_gap_eV": 0.5, "density_g_per_cm3": 5.05, "volume_Å3_per_atom": 24.02, "magnetic_order": "none", "formation_energy_with_spin_orbit_eV_per_atom": -0.284, "band_gap_with_spin_orbit_eV": 0.33, "least_direct_gap_with_spin_orbit_eV": 0.33, "dimensions_of_bonding": 3, "is_polar": false, "nearest_neighbours_Å": {"Ga–P": 2.41, "Ga–Sb": 2.59}, "neighbours": {"Ga": "2 P at 2.41 Å and 2 Sb at 2.59 Å [GaP₂Sb₂ tetrahedron, angles 104 to 115°]", "Sb": "4 Ga at 2.59 Å [tetrahedron, angles 104 to 112°]", "P": "4 Ga at 2.41 Å [PGa₄ tetrahedron, angles 107 to 115°]"}, "shortest_distances_of_other_pairs_Å": {"Ga–Ga": 3.88}, "lowest_mixture_of_other_formulas": [{"formula": "GaP", "space_group": "F-43m", "share_of_atoms": 0.5, "formation_energy_eV_per_atom": -0.515, "structure_is_from": "the Materials Project"}, {"formula": "GaSb", "space_group": "F-43m", "share_of_atoms": 0.5, "formation_energy_eV_per_atom": -0.206, "structure_is_from": "the Materials Project"}], "energy_above_that_mixture_meV_per_atom": 77}, "structure": {"cell": {"a": 4.075, "c": 5.787}, "sites": [["Ga", "2g", 0, 0.5, 0.2761], ["Sb", "1a", 0, 0, 0], ["P", "1c", 0.5, 0.5, 0.5]], "relaxed_in": "r²SCAN+rVV10", "before_relaxation": {"source": "a calculated one from the Open Quantum Materials Database", "space_group": "P-4m2", "cell": {"a": 4.133, "c": 5.86}, "sites": [["Ga", "2g", 0, 0.5, 0.2764], ["Sb", "1a", 0, 0, 0], ["P", "1c", 0.5, 0.5, 0.5]]}}, "notes_on_the_results": {"notes": ["With a gap as narrow as this crystal's, r²SCAN+rVV10 can put the wrong valley lowest, as it does in Ge.", "The formation energy is relative to α-Ga, rhombohedral Sb and black P (measured enthalpies usually start from red P or else from white P, which lies higher).", "No moments survive from a start with parallel spins.", "The band gap is direct, at Γ.", "In r²SCAN+rVV10, a gap as narrow as this crystal's is often half the real one, or less."]}, "run_times": {"relaxation_and_ground_state": ["The learned potential PET-MAD, first guess at the structure, which DFT may not use (4 atoms): 10 s on 4 vCPUs (Intel Xeon).", "r²SCAN+rVV10 single point, 3 runs (4 atoms): from 5 s (108 k-points) to 8 s (392 k-points) on 4 vCPUs (AMD EPYC), summing to 21 s.", "r²SCAN+rVV10 relaxation (4 atoms, 245 k-points, 4 steps): 9 s on 4 vCPUs (AMD EPYC).", "r²SCAN+rVV10 single point with band energies, 2 runs (4 atoms, 256 k-points): 8 s (bands at 13 k-points) and 14 s (bands at 144 k-points) on 4 vCPUs (AMD EPYC).", "r²SCAN+rVV10+SOC single point with band energies (4 atoms, 108 k-points, bands at 11 k-points): 12 s on 4 vCPUs (AMD EPYC).", "r²SCAN+rVV10+SOC single point with band energies (4 atoms, 108 k-points, with a search for the band edges over many further k-points): 5 s on 16 vCPUs (AMD EPYC).", "Together these used 6.3 vCPU-minutes."]}}